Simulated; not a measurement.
{"formula": "PdPb2", "space_group": "I4/mcm", "property": "sound speeds, the Debye temperature, and rough estimates of the thermal conductivity", "method": {"name": "Christoffel's equation for sound, starting from the crystal as relaxed in MS2", "program": "VASP 6.6.1", "run_in": "MS2", "by_quantity": ["Debye temperature, longitudinal speed of sound, transverse speed of sound: MS2, from the elastic constants"], "in_general": "The elastic constants, from strained cells in the ground state's own method, give the speeds and the Debye temperature. Cahill's model gives the conductivity of a glass, and Slack's formula a rough one for the crystal, with no scattering calculated and the anharmonicity guessed from Poisson's ratio. In our test on 51 measured crystals, with r²SCAN's elastic constants, Slack's was typically off by a factor of 2.6, either way. The ground state's own program gives the stresses. Our own scripts fit the elastic constants to them, and apply the published formulas."}, "values": {"longitudinal_sound_speed_of_a_polycrystal_in_km/s": 3.01, "shear_sound_speed_of_a_polycrystal_in_km/s": 1.37, "Debye_mean_of_the_sound_speeds_in_km/s": 1.53, "highest_sound_speed_in_any_direction_in_km/s": 3.17, "lowest_sound_speed_in_any_direction_in_km/s": 1.14, "acoustic_impedance_of_a_polycrystal_in_MRayl": 38.2, "Debye_temperature_from_the_elastic_constants_in_K": 161, "least_lattice_thermal_conductivity_at_300_K_by_Cahill's_model_in_W/(m_K)": 0.39, "lattice_thermal_conductivity_at_300_K_by_Slack's_formula_in_W/(m_K)": null}, "structure": {"cell": {"a": 6.872, "c": 5.776}, "sites": [["Pd", "4a", 0, 0, 0.25], ["Pb", "8h", 0.1626, 0.6626, 0]], "relaxed_in": "MS2", "starting_structure": "a measured one from the Crystallography Open Database"}, "notes_on_the_results": {"notes": ["Sound, from the elastic constants by VASP's MS2: in a polycrystal 3.01 km/s lengthwise and 1.37 in shear, from a bulk modulus of 83.6 GPa, a shear modulus of 23.7 GPa and a density of 12.68 g/cm³. Its acoustic impedance is 38.2 MRayl.", "The three waves' speeds in km/s are 3.14, 1.46 and 1.14 along a; 3.17, 1.14 and 1.14 along c. Over all directions they range from 1.14 to 3.17.", "Debye temperature: 161 K, from a mean speed of 1.53 km/s, which is over the single crystal's directions and weights the slowest waves most.", "Cahill's model gives 0.39 W/(m K) at 300 K for the conductivity that its lattice would have as a glass, which is roughly the least that it could have.", "In MS2 it is a metal, whose electrons carry and scatter heat, so Slack's estimate is left out."]}, "run_times": {"this_calculation": ["The learned potential PET-OMat, finite-difference Hessian to precondition DFT's relaxation, 4 runs (6 atoms): 9 to 11 s each on 4 vCPUs (AMD EPYC), summing to 39 s.", "VASP, MS2 relaxation in a fixed cell for the elastic constants, 4 runs (6 atoms, 12×12×12 k-mesh): from 11 min (3 steps) to 44 min (6 steps) on 32 vCPUs, summing to 96 min.", "Together these used 51 vCPU-hours."]}}